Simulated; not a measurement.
{"formula": "RbLi6NpO6", "space_group": "R-3m", "property": "relaxed structure and formation energy", "method": {"name": "r²SCAN", "program": "dft", "known_error": "On compounds of Pa to Cm in our tests, with or without rVV10, it missed over 50 measured formation enthalpies by 0.07 to 0.08 eV per atom and 147 volumes by 2.2% on average."}, "notes": ["A learned potential took the relaxation's first steps, and DFT finished it. No distortion of lower symmetry was looked for, except any that an order of spins or orbitals brings, so the crystal may be unstable against one.", "The values with spin–orbit coupling rest on a further run, with no atom moved and the spins started along c. All the others leave it out. With Pa to Cm we haven't tested the coupling's effect on the formation energy against measurement, and it can differ much between functionals and between programs.", "The hull is built from a list of measured and predicted phases of these elements, in the same method. Most of those were relaxed by a learned potential and then loosely by DFT, which in a few left the potential's cell as it was.", "In our tests the cohesive energies of Th to Cm missed by up to 1 eV per atom.", "The formation energy is relative to bcc Rb, bcc Li, α-Np and O₂ molecules.", "Our list of phases has no other structure of this formula, so none was compared.", "A partly filled 5f shell has several states in r²SCAN, and a calculation can end in one that is up to 0.1 eV per atom above the lowest, with another gap and another ranking of the magnetic orders.", "The moments on neptunium are the spins alone, without the orbital moment, which opposes the spin and is usually as large or larger. The real moments on neptunium, and their order, may be quite different, or they may vanish.", "Neptunium has no stable isotope, so this crystal is radioactive.", "With spin–orbit coupling a gap in r²SCAN is usually too narrow, so it needn't be nearer the real one than the gap without.", "r²SCAN can choose the wrong magnetic order, or give one to a crystal that really has none."], "caution": "Some of these results are doubtful; see the notes after them.", "values": {"formation_energy_eV_per_atom": -2.394, "energy_above_hull_meV_per_atom": 0, "cohesive_energy_eV_per_atom": 4.65, "band_gap_eV": 1.16, "gap_is_direct": false, "least_direct_gap_eV": 1.24, "density_g_per_cm3": 4.94, "volume_Å3_per_atom": 11.05, "magnetic_order": "ferromagnetic", "kind_of_order_is_decided_in_this_method": false, "net_moment_μB_per_formula_unit": 2.0, "formation_energy_with_spin_orbit_eV_per_atom": -2.407, "band_gap_with_spin_orbit_eV": 1.01, "dimensions_of_bonding": 3, "is_polar": false, "nearest_neighbours_Å": {"Li–O": 1.97, "Np–O": 2.16, "Rb–Li": 3.04}, "neighbours": {"Rb": "12 Li at 3.04 Å and 12 O (6 at 3.06 and 6 at 3.18 Å) [distorted RbO₁₂ icosahedron]", "Li": "4 O (2 at 1.97 and 2 at 1.98 Å), 5 Li (2 at 2.47, 1 at 2.60 and 2 at 2.96 Å), 1 Np at 2.96 Å and 2 Rb at 3.04 Å", "Np": "6 O at 2.16 Å [NpO₆ octahedron, angles 84 to 96°]", "O": "4 Li (2 at 1.97 and 2 at 1.98 Å), 1 Np at 2.16 Å and 2 Rb at 3.06 and 3.18 Å"}, "shortest_distances_of_other_pairs_Å": {"Rb–Np": 3.7}, "lowest_mixture_of_other_formulas": [{"formula": "Li2O", "space_group": "Fm-3m", "share_of_atoms": 0.643, "formation_energy_eV_per_atom": -1.982, "structure_is_from": "the Materials Project"}, {"formula": "Rb2NpO4", "space_group": "I4/mmm", "share_of_atoms": 0.25, "formation_energy_eV_per_atom": -2.708, "structure_is_from": "the Materials Project"}, {"formula": "NpO2", "space_group": "Fm-3m", "share_of_atoms": 0.107, "formation_energy_eV_per_atom": -3.689, "structure_is_from": "the Materials Project"}], "energy_above_that_mixture_meV_per_atom": -48}, "structure": {"cell": {"a": 8.512, "c": 7.394}, "sites": [["Rb", "3a", 0, 0, 0], ["Li", "18g", 0.3475, 0, 0.5], ["Np", "3b", 0, 0, 0.5], ["O", "18h", 0.1258, 0.8742, 0.6509]], "relaxed_in": "r²SCAN", "before_relaxation": {"source": "a guess, made by putting other elements into another crystal's structure, and relaxing or resizing it with learned potentials", "space_group": "R-3m", "cell": {"a": 8.477, "c": 7.374}, "sites": [["Rb", "3a", 0, 0, 0], ["Li", "18g", 0.3475, 0, 0.5], ["Np", "3b", 0, 0, 0.5], ["O", "18h", 0.1259, 0.8741, 0.6503]]}}, "notes_on_the_results": {"notes": ["The lowest orders that were compared lie within 1 meV per magnetic atom of each other, so in this method the crystal would order only below about 10 K, if at all, unless other pairs of spins couple more strongly.", "Through its 4 O, Li shares edges with 3 Li and 1 Np, and corners with 6 Li (Li–O–Li 96 to 140°) and 2 Np. Through its 6 O, Np shares edges with 6 Li, and corners with 12 Li. That count leaves out Rb.", "The relaxed crystal is itself among the listed phases, one built by analogy with a form of RbLi₆TaO₆.", "The magnetic order is undecided, since the lowest states are too close to rank with confidence.", "A distortion to a lower symmetry strains the crystal by up to 0.4% and shifts atoms by up to 0.01 Å, which is averaged out in the structure that is given.", "The band gap is indirect, from the zone-boundary point k = (0, 1, 0.5) to Γ. Both edges of the gap belong to the majority spin. The least direct gap within one spin lies at Γ. r²SCAN puts the filled 5f levels of neptunium too high and the empty ones too low, so the real gap may be much wider than r²SCAN's, as it was by 1.5 to 2 eV in our tests of three dioxides. Here k is in the reciprocal axes of the conventional cell."]}, "run_times": {"relaxation_and_ground_state": ["The learned potential PET-OMat, first guess at the structure, which DFT may not use (14 atoms): 6 s on 4 vCPUs (AMD EPYC).", "r²SCAN single point, 3 runs (14 atoms): from 7 s (7×7×7 k-mesh, light settings) to 13 s (144 k-points, spin-polarised, light settings) on 4 vCPUs (AMD EPYC), summing to 32 s.", "r²SCAN single point, 32 runs (spin-polarised): from 7 s (14 atoms, 80 k-points) to 6.1 min (56 atoms, 108 k-points, light settings) on 16 vCPUs, summing to 22 min.", "r²SCAN relaxation, 3 runs (spin-polarised): from 30 s (28 atoms, 32 k-points, 6 steps) to 93 s (14 atoms, 64 k-points, 15 steps) on 16 vCPUs, summing to 2.8 min.", "r²SCAN single point with band energies, 3 runs (14 atoms, 240 k-points, spin-polarised): from 12 s (bands at 15 k-points) to 37 s (bands at 147 k-points) on 16 vCPUs, summing to 77 s.", "r²SCAN single point with band energies (14 atoms, 45 k-points, bands at 17 k-points, spin-polarised): 19 s on 4 vCPUs (AMD EPYC).", "r²SCAN+SOC single point with band energies, 2 runs (14 atoms, 45 k-points): 1.9 min (with a search for the band edges over many further k-points) and 2.0 min (bands at 17 k-points) on 16 vCPUs.", "Together these used 8.1 vCPU-hours."]}}